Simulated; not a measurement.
{"material": "amorphous Si₆₄La₂₂Mg₈K₆ oxide", "nominal_atomic_percent": {"K": 2.21, "La": 8.09, "Mg": 2.94, "O": 63.24, "Si": 23.53}, "how_its_cells_were_made": "The learned potential PET-MAD-S 1.6 cooled 6 melts of about 98 atoms (starting temperature 3600 to 4400 K) at 79 to 97 K/ps, with its pressure corrected to DFT's, to 45% of their starting temperature, and then to 300 K in a few ps. VASP, in r²SCAN+rVV10 without spin, then relaxed each glass's atoms and volume at 0 K. Springs kept the hot anions from pairing. So fast a quench leaves more disorder than a real glass has, and the composition may really crystallise or unmix.", "cells": 6, "density": {"method": "The volume that VASP's r²SCAN+rVV10 gave after the learned potential's quench.", "known_error": "It was 4% from the measured density (root mean square) in 45 oxide glasses and dense films.", "g_per_cm3": 3.48}, "thermal_conductivity": {"method": "Calculated by the harmonic theory of Allen and Feldman, in r²SCAN+rVV10 without spin, by our plane-wave PAW DFT code. That relaxed each cell's atoms again at its volume, to 0.003 eV/Å, and found its force constants by perturbation theory, at 500 eV and Γ. They were interpolated to 4×4×4 wavevectors, with the long-ranged forces of the Born charges. A mode's diffusivity sums its couplings to the others by the heat flux, and we gave that sum's delta function a Gaussian's standard deviation of 1.3 to 1.4 meV, which is four spacings of the lower half of the modes. The modes have Bose–Einstein statistics, and the structure is frozen at every temperature. Anharmonicity, the long free paths of sound waves, any electrons' heat and a film's interfaces are left out.", "known_error": "It usually reads low, and it failed its check on films. For about 55 bulk oxide glasses at room temperature, it gave a median 0.8 of the measured value, and 0.65 to 1.1 for eight in ten. About a quarter of those were measured as diffusivities, which we multiplied by our own heat capacities. For 19 oxide and nitride films the median was 0.8 too, but that range was 0.5 to 1.6, and it predicted the changes between one laboratory's films no better than assuming none. In–Zn and In–Ga–Zn oxides read 0.45 to 0.75, and no oxide of Hf or Zr could be checked. Other temperatures are nearly unchecked, and the cold values can be much lower still, as Si₃N₄'s was at 100 K.", "numerical_tests": "In tests on three to fourteen oxide cells each, other k-points, a higher cutoff or HSE06 moved the value at 300 K by under 2%. Twice the atoms moved Al₂O₃'s by 2%, and SiO₂'s by −1 ± 8%. VASP's force constants, with our own sum, agreed within 3% in two cells.", "at_300_k_w_per_m_k": 0.674, "its_standard_error_over_the_cells": 0.01, "by_cell_at_300_k_w_per_m_k": {"1": 0.64, "2": 0.713, "3": 0.687, "4": 0.675, "5": 0.674, "6": 0.657}, "thermal_diffusivity_at_300_k_mm2_per_s": 0.349, "by_temperature_w_per_m_k": {"100 K": 0.361, "150 K": 0.484, "200 K": 0.568, "250 K": 0.629, "300 K": 0.674, "400 K": 0.737, "500 K": 0.776, "600 K": 0.801}}, "minimum_thermal_conductivity": {"method": "Cahill and Pohl's formula, for comparison, with the speeds of sound from Voigt's averages of VASP's r²SCAN+rVV10 elastic constants. For those a learned potential proposed how the ions follow a strain.", "known_error": "For about 75 oxides and nitrides, the value at 300 K was a median 1.0 times the measured one, and 0.7 to 1.6 for eight in ten. Such cells' Young's moduli average about a fifth under the measured ones, so the speeds are probably a tenth low.", "longitudinal_and_transverse_speeds_km_per_s": [5.17, 2.81], "at_300_k_w_per_m_k": 0.92, "at_high_temperature_w_per_m_k": 1.0}, "thermodynamics": {"method": "Our harmonic sums over the same r²SCAN+rVV10 modes of our DFT code, at constant volume.", "known_error": "They weren't checked against measurements. They leave out anharmonicity, expansion, the glass transition and the configurational entropy.", "heat_capacity_j_per_g_k": {"100 K": 0.23, "150 K": 0.34, "200 K": 0.428, "250 K": 0.499, "300 K": 0.556, "400 K": 0.64, "500 K": 0.696, "600 K": 0.733}, "vibrational_entropy_at_300_k_j_per_k_and_mole_of_atoms": 17.4, "zero_point_energy_mev_per_atom": 89.2}, "vibrations": {"method": "Our sums over the same harmonic r²SCAN+rVV10 modes and Allen–Feldman diffusivities of our DFT code, with the cells pooled. A participation ratio is 1 where all atoms share a mode's energy equally.", "known_error": "They weren't checked against measurements. In four cells of various glasses, VASP's wavenumbers agreed within about 5 cm⁻¹ (root mean square). So small a cell describes the lowest band poorly, and overstates a localised mode's participation ratio.", "columns": ["per cent of the modes", "their mean diffusivity in mm²/s", "per cent of the conductivity at 300 K", "their mean participation ratio at Γ", "per cent of the infrared intensity at Γ, by the Born charges of every cell"], "by_wavenumber_per_cm": {"0 to 100": [8.9, 0.608, 23.3, 0.21, 0.8], "100 to 200": [15.8, 0.431, 28.4, 0.37, 4.0], "200 to 300": [13.1, 0.323, 16.3, 0.41, 4.3], "300 to 400": [12.5, 0.3, 13.0, 0.41, 6.3], "400 to 500": [12.0, 0.287, 10.3, 0.44, 11.3], "500 to 600": [6.8, 0.209, 3.6, 0.33, 4.9], "600 to 700": [4.2, 0.136, 1.2, 0.25, 2.7], "700 to 800": [4.7, 0.121, 0.9, 0.22, 4.6], "800 to 900": [3.4, 0.063, 0.3, 0.1, 9.2], "900 to 1000": [7.7, 0.14, 1.0, 0.15, 24.6], "1000 to 1100": [7.4, 0.216, 1.2, 0.18, 19.3], "1100 to 1200": [3.3, 0.243, 0.4, 0.1, 7.0], "1200 to 1300": [0.3, 0.101, 0.0, 0.04, 0.9]}}, "dielectric_response": {"method": "Perturbation theory in r²SCAN+rVV10 by our DFT code, on a shifted 2×2×2 mesh, with the ions' part from the harmonic modes at Γ. One soft mode can dominate that part in a cell, so these are medians over every cell.", "known_error": "These weren't themselves checked against measurements. In 356 oxide cells both constants were a median 2% above those of a method in VASP, whose static constant erred by about 25% against measured oxides. That one was 1.6 to 1.8 times too high for five of nine films with much La or Zr, and only 0.4 to 0.6 of the four highest measured constants, those of Nb₂O₅, SrTa₂O₆, LaLuO₃ and a bismuth borate.", "electronic_dielectric_constant": 2.76, "static_dielectric_constant": 9.15, "mean_born_charges_e": {"K": 1.22, "La": 3.87, "Mg": 2.03, "O": -1.83, "Si": 3.22}}, "run_times": ["r²SCAN+rVV10 relaxation, perturbation theory with a field and Allen–Feldman sums in our DFT code, 6 runs (98 to 101 atoms): 476 to 645 s each on 16 vCPUs (AMD EPYC, Intel Xeon)."]}